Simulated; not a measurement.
{"fragment": "SiCl", "formula": "SiCl", "face": "CoSi(100)", "about": "Part of a network of reactions for the thermal atomic layer deposition of CoSi on itself. The slab was cut from the crystal at rev-vdW-DF2's lattice (a = 4.419 Å), and is 7.5 Å thick, with its lowest 50% of atoms held and Co and Si outermost. In rev-vdW-DF2 it had the lowest surface energy, by only 1 to 3%, of 29 endings of 6 low-index faces that aren't polar, each in its smallest cell, at chemical potentials midway between those of the film's equilibria with its two neighbouring solids. In rev-vdW-DF2's tests of this slab with Cl, CO and an adatom, a finer k-mesh than the energies' moved an energy of adsorption by up to 0.008 eV (0.5%), a wider cell (where the site was the same) by 0.005 eV (0.3%), and more held layers by 0.01 eV (0.7%), where the percentages are of those energies' mean size. The clean slab has no moment in rev-vdW-DF2, but r²SCAN+rVV10 has a magnetic state that is 20 meV an atom lower, which isn't used.", "method": "Plane-wave PAW DFT. rev-vdW-DF2 made the structures and vibrations, from starts that learned potentials proposed, and r²SCAN+rVV10, optB88-vdW and RPBE are single points on those structures. optB88-vdW is close kin to rev-vdW-DF2, so their agreement shows little, and RPBE has no dispersion, so it binds large fragments too weakly. A star marks what is adsorbed. Each fragment is alone in its cell on a clean face, where a film that grows is crowded and rough. Energies are electronic, with no zero-point energy unless they say so. The slab is Co48Si48, with its lowest 48 atoms held, in a cell of 1.17 nm² by 22.5 Å, with a dipole correction. Its k-mesh is 2×2 shifted for structures and 3×3 for energies, which are extrapolated from a Gaussian smearing of 0.2 eV. Each energy had a search for lower electronic states. rev-vdW-DF2's also tested for a magnet, and the other methods have spin only where it found one. Free molecules and solids were relaxed in rev-vdW-DF2 too, in cells and meshes of their own, and each method has one cutoff for them and the slab. Atoms count as bonded within 1.22 times the sum of their covalent radii plus 0.1 Å, and hollows of different stacking aren't told apart. Wavenumbers are with the slab held still, so by the reduced mass the stretch of a bond to one of its atoms is too low, by up to about half where that atom is much the lighter.", "search": "The learned potential PET-MAD relaxed 40 starts, which were made by docking it at random sites. It then tried 16 changes to the lowest. Another learned potential relaxed 48 more starts. DFT relaxed 5 of the proposed structures.", "known_errors": ["Against 9 binding energies of H, O and small molecules on Ru, Rh and Ir, derived from measurements, the mean absolute error was 0.33 eV (29% of the mean size) in rev-vdW-DF2, 0.49 (43%) in r²SCAN+rVV10, 0.33 (29%) in optB88-vdW and 0.29 (25%) in RPBE. In rev-vdW-DF2, all of them were too strong. RPBE's error is mostly that of NH₃ and two alkanes, which it binds too weakly or not at all. In rev-vdW-DF2, 7 differences between them of over 0.2 eV (0.61 on average) were 25% off, and 100% had the right sign. So rev-vdW-DF2 missed our pass mark (0.2 eV and 25%, with differences under 50% off and 85% right in sign). Trends between faces are barely tested. No measured case had a halogen, a precursor or a large ligand, or was on Mo or a compound.", "A random 75 early fragments were searched again, about three times as hard and from another seed. In rev-vdW-DF2 that found a state over 0.1 eV lower (3% of a mean formation energy) in 6 of them, by at most 0.8 eV. The larger ones among them had had about 50 to 65 starts on PET-MAD, where later ones have 112."], "first_starts_that_became_something_else_on_PET-MAD": {"Cl* + Si*": 1}, "formation_energy_eV": {"reaction": "SiH4(g) + HCl(g) → SiCl* + 2.5 H2(g)", "rev-vdW-DF2": -1.51, "r²SCAN+rVV10": -1.51, "optB88-vdW": -1.4, "RPBE": -0.83, "range": "0.68 eV, 52% of their mean size (0.11 eV without RPBE)", "signs": "agree"}, "in_rev-vdW-DF2": {"bonded": "Si to 2 Co and 3 Si; Cl to 1 Co", "bonds_to_the_slab_Å": {"Si1–Co(s)": [2.35, 2.38], "Si1–Si(s)": [2.52, 2.74, 2.77], "Cl2–Co(s)": [2.31]}, "own_bonds_Å": {"Si1–Cl2": 2.45}, "bader_charge_e": -0.13, "bader_charges_e": {"Si1": 0.44, "Cl2": -0.56}, "work_function_eV": {"clean": 4.79, "with_it": 5.05}, "d_band_centre_of_the_bonded_atoms_when_clean_eV": -1.15, "largest_move_of_a_slab_atom_Å": 0.15, "wavenumbers_cm-1": "84 111 151 216 223 259", "poses_and_their_eV_above_it_on_the_structures_mesh": [["Si to 2 Co and 3 Si; Cl to 1 Co", 0.0], ["Si to 2 Co and 3 Si; Cl to 1 Co", 0.04], ["Si to 2 Co and 3 Si", 0.21], ["Si to 2 Co and 2 Si", 0.25], ["Si to 3 Co and 2 Si; Cl to 1 Co", 0.34]], "structure_Å": "Si1 0.00 0.00 1.29; Cl2 0.96 -2.07 2.18; Co(s) 0.40 -0.53 -0.96; Si(s) -0.63 1.80 -0.71; Si(s) -1.19 -2.05 -0.08; Si(s) 1.96 1.09 0.14; Co(s) -2.00 0.10 0.00; Co(s) 0.97 -2.99 0.06"}, "run_times": ["a search for a fragment's poses with the learned potential PET-MAD (98 atoms): 176 s on 16 vCPUs (AMD EPYC).", "relaxations with a learned potential, and not DFT (98 atoms): 9 s on one shared H100.", "rev-vdW-DF2 relaxation of a slab, 6 runs (96 to 98 atoms): 26 to 87 s each on 16 vCPUs (AMD EPYC, Intel Xeon).", "rev-vdW-DF2 single point on a slab, with a search for lower electronic states, 3 runs (96 to 98 atoms): 20 to 573 s each on 16 vCPUs (AMD EPYC).", "r²SCAN+rVV10 single point on a slab, with a search for lower electronic states, 2 runs (96 to 98 atoms): 140 to 199 s each on 16 vCPUs (AMD EPYC, Intel Xeon).", "optB88-vdW single point on a slab, with a search for lower electronic states, 2 runs (96 to 98 atoms): 38 to 67 s each on 16 vCPUs (AMD EPYC).", "RPBE single point on a slab, with a search for lower electronic states, 2 runs (96 to 98 atoms): 33 to 55 s each on 16 vCPUs (AMD EPYC).", "rev-vdW-DF2 force constants of an adsorbate by finite differences in the DFT code (98 atoms): 230 s on 16 vCPUs (AMD EPYC)."]}